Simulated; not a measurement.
{"formula": "Cu2CdGeTe3S", "space_group": "Cm", "property": "a calculation that gave no result", "of": {"calculation": "a switching path"}, "method": {"name": "a switching path, for the crystal as relaxed in r²SCAN+rVV10", "program": "The DFT code for the ground state"}, "notes": ["The remaining notes are on the crystal's structure and ground state.", "The ground state's two gaps alone don't show whether spin–orbit coupling has inverted the bands.", "r²SCAN+rVV10 puts Cu's and Ag's filled d levels too high, so such a compound's gap is typically 0.6 to 1.1 eV too narrow, and can close."], "structure": {"cell": {"a": 8.445, "b": 8.477, "c": 7.086, "beta": 125.56}, "sites": [["Cu", "4b", 0, 0.2242, 0], ["Cd", "2a", 0.4713, 0, 0.4572], ["Ge", "2a", 0.0076, 0, 0.4664], ["Te", "2a", 0.6253, 0, 0.1921], ["Te", "4b", 0.1309, 0.2377, 0.7524], ["S", "2a", 0.0962, 0, 0.2144]], "relaxed_in": "r²SCAN+rVV10", "starting_structure": "a calculated one from the Open Quantum Materials Database"}, "ground_state": {"method": "r²SCAN+rVV10", "program": "dft", "energy_above_hull_meV_per_atom": 34, "magnetic_order": "none"}, "notes_on_the_results": {"notes": ["The polarisation would be the change from a reference, a non-polar structure halfway to the reversed crystal, and each one that DFT was given couldn't be relaxed, or changed too far as it relaxed. The search found only far references, which take a large shear, or a shift of over 1.2 Å for some atom or 0.56 Å as a root mean square. A real crystal may well not switch by so long a route. Of three far references that were found, DFT was given only the nearest two."]}, "run_times": {"this_calculation": ["The learned potential PET-OMat, screening of polarisation-switching paths (8 atoms, 3 paths): 13 s on 4 vCPUs (AMD EPYC).", "r²SCAN+rVV10 relaxation, 5 runs (8 atoms): from 17 s (96 k-points, 8 steps) to 88 s (480 k-points, 12 steps) on 16 vCPUs (AMD EPYC), summing to 2.9 min.", "r²SCAN+rVV10 single point, 2 runs (8 atoms): 11 s (600 k-points) and 20 s (480 k-points) on 16 vCPUs (AMD EPYC).", "r²SCAN+rVV10 relaxation, unconverged (8 atoms, 100 k-points, 30 steps): 67 s on 16 vCPUs (AMD EPYC).", "Together these used 73 vCPU-minutes."]}}